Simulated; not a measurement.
{"formula": "La2CoPt3Si4", "space_group": "P-4m2", "property": "electric field gradients and quadrupole couplings", "method": {"name": "r²SCAN", "program": "dft", "known_error": "These runs use the DFT code's usual PAW data, as the ground state did."}, "notes": ["The gradients are for atoms at rest. Vzz is the tensor's principal value of largest size. A coupling is the size of eQVzz/h, for the isotope's tabulated quadrupole moment Q (Stone, IAEA, INDC(NDS)-0833, 2021). A site's number counts its element's sites in the structure's order.", "Spin–orbit coupling is left out, which can move the gradients at and beside Pt. In our tests it moved some heavy elements' by next to nothing, and Bi's in Bi₂Se₃ by over half.", "The gradients are those of the magnetic state, whose order, uneven filling of the orbitals or slight distortion can give a site a gradient or an asymmetry that the structure's symmetry forbids. Where it makes a site's atoms differ, the largest is given. An NQR line leaves out the hyperfine field of that order, which would split it.", "The remaining notes are on the crystal's structure and ground state.", "r²SCAN can give a metal moments that are too large, or that the real one lacks, and can choose the wrong order."], "caution": "Some of these results are doubtful; see the notes after them.", "structure": {"cell": {"a": 4.243, "c": 9.922}, "sites": [["La", "2g", 0, 0.5, 0.2509], ["Co", "1a", 0, 0, 0], ["Pt", "1b", 0.5, 0.5, 0], ["Pt", "2g", 0, 0.5, 0.6225], ["Si", "1c", 0.5, 0.5, 0.5], ["Si", "1d", 0, 0, 0.5], ["Si", "2g", 0, 0.5, 0.8769]], "relaxed_in": "r²SCAN", "starting_structure": "a calculated one from the Alexandria database"}, "values": {"sites": {"La": {"Vzz_1e21_V_per_m2": 4.71, "asymmetry": 0.11, "isotope": "139La", "quadrupole_coupling_size_MHz": 23.5, "highest_NQR_line_MHz": 5.02}, "Co": {"Vzz_1e21_V_per_m2": -3.14, "asymmetry": 0.0, "isotope": "59Co", "quadrupole_coupling_size_MHz": 31.9, "highest_NQR_line_MHz": 6.83}, "Pt1": {"Vzz_1e21_V_per_m2": 1.21, "asymmetry": 0.0, "Vzz_axis": "along c"}, "Pt2": {"Vzz_1e21_V_per_m2": 2.33, "asymmetry": 0.67, "Vzz_axis": "along c (towards a neighbouring Si)"}, "Si1": {"Vzz_1e21_V_per_m2": -3.15, "asymmetry": 0.0}, "Si2": {"Vzz_1e21_V_per_m2": -3.26, "asymmetry": 0.0}, "Si3": {"Vzz_1e21_V_per_m2": 0.52, "asymmetry": 0.79}}}, "ground_state": {"method": "r²SCAN", "program": "dft", "energy_above_hull_meV_per_atom": 0, "magnetic_order": "antiferromagnetic"}, "notes_on_the_results": {"notes": ["At Pt2, a coarser mesh of k-points changes the gradient by 7%.", "By Löwdin's projections in the DFT code, Pt1's d orbitals hold 8.94 electrons, and dxy + dx²−y² − (dxz + dyz)/2 − dz² is −0.08, with z along the axis of Vzz; Pt2's d orbitals hold 8.91 electrons, and dxy + dx²−y² − (dxz + dyz)/2 − dz² is −0.07, with z along the axis of Vzz. These counts move charge from anions to cations, so they compare only between sites with like neighbours, and to about 0.03 electron. A positive imbalance makes Vzz more positive, but uneven p orbitals, which aren't counted, often outweigh it.", "The gradient at Pt1 and Pt2 is what is left of large parts that cancel.", "At La, Co, Si1, Si2 and Si3, a coarser mesh of k-points may change the gradient by up to a quarter, or by 0.04 × 10²¹ V/m² where it is small.", "We haven't compared a gradient at Pt1 and Pt2 with measurement, so the known error doesn't cover it."]}, "run_times": {"this_property": ["r²SCAN single point with electric field gradients (20 atoms, 512 k-points, spin-polarised): 2.5 min on 16 vCPUs (Intel Xeon).", "r²SCAN single point with electric field gradients on a coarser k-mesh as a check (20 atoms, 256 k-points, spin-polarised): 3.0 min on 4 vCPUs (Intel Xeon).", "r²SCAN single point (20 atoms, 256 k-points, spin-polarised): 1.7 min on 16 vCPUs (AMD EPYC).", "Together these used 81 vCPU-minutes."]}}